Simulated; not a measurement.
{"material": "P6/mmm BaAg₅(0001) on P6₃/mmc Zn(0001)", "family": "joints between two conductors", "design": {"substrate": "Zn", "film": "BaAg5", "fit": 1}, "method": "One abrupt interface between two stoichiometric slabs in vacuum, at 0 K, with the film strained to the substrate. Each crystal was relaxed beforehand in r²SCAN+rVV10 in VASP. The learned potential PET-MAD ranked its faces and endings, and with D3 chose the arrangement, and but for a ferromagnet set the film's thinning and inner displacements and each slab's far face, which DFT holds as they are. r²SCAN+rVV10 in our DFT code (PAW, 480 eV, dipole correction) relaxed up to 6 Å on each side of the interface, and the same atoms of each slab alone, for up to three pairs of endings. The values are those of the pair with the highest work of separation less what its two cuts cost in the potential.", "check_against_measurements": {"summary": "The works were compared with published values for 30 pairs. The 6 pairs of solid elements, whose values rest on estimated surface energies, were 0.27 J/m² off (root mean square), but the 24 of a metal on a carbide, nitride or boride, mostly measured as liquid drops and then raised by 28% (the median by which the solid metals' calculated surface energies exceed their liquids' measured surface tensions), were 1.3 J/m² too high on average, and their differences hardly beat predicting none (1.15 against 1.26 J/m²). The work functions of 41 faces, nearly all of elements, were 0.31 eV off, and 0.11 eV too low on average. Works between other compounds, and the distance, are unchecked. About a fifth of the library was added after this comparison: most of its magnets, ordered alloys and semimetals, every crystal of over 24 atoms, and those with Pr, Nd or a noble gas.", "properties": {"work of separation": {"bar": "missed, with an error in a change of 1.18 J/m², against a bar of 0.45 and 1.44 for predicting no change", "least_change_taken_as_resolved": "1.45 J/m²"}, "contact potential": {"bar": "missed, with an error in a change of 0.41 eV, against a bar of 0.30 and 0.82 for predicting no change", "least_change_taken_as_resolved": "0.45 eV"}}}, "warnings": ["Nothing tests whether the two crystals would react, or whether this interface could be grown. Other faces, endings or oxygen contents can give very different values."], "caution": "Some of these results are doubtful; see the notes after them.", "substrate": {"formula": "Zn", "space_group": "P6_3/mmc", "lattice_lengths_A": [2.628, 2.628, 4.727], "face": "(0001)", "cells_in_the_ending": 1, "outer_planes_before_relaxing": "Zn, Zn at 2.4 Å", "bare_work_function_eV": 4.23}, "film": {"formula": "BaAg5", "space_group": "P6/mmm", "lattice_lengths_A": [5.825, 5.825, 4.541], "face": "(0001)", "cells_in_the_ending": 1, "outer_planes_before_relaxing": "Ag₃, BaAg₂ at 2.3 Å", "bare_work_function_eV": 4.2}, "fit": "4 cells of BaAg₅(0001) on 19 of Zn(0001), with [2-1-10] along [7-810], in 113.6 Å² and 167 atoms; the film is strained by −1.7% and −1.7% in the plane and +1.7% along its normal", "values": {"work_of_separation_J_per_m2": 1.57, "shortest_distance_across_A": 2.58, "contact_potential_eV": -0.03}, "standard_errors": {}, "definitions": {"work_of_separation_J_per_m2": "The energy to part the interface into two relaxed slabs, with the film still strained.", "shortest_distance_across_A": "The shortest distance between an atom of the substrate and one of the film.", "contact_potential_eV": "The film's work function less the substrate's, on the bare faces that join."}, "search": ["the learned potential PET-MAD, with D3's dispersion, relaxed 32 placings of 2 pairs of endings, and has a work of separation of 1.81 J/m² for this one", "Zn ends, before relaxing and in one cell of its face, in Zn, Zn at 2.4 Å", "BaAg₅ ends, before relaxing and in one cell of its face, in Ag₃, BaAg₂ at 2.3 Å"], "other_endings": ["in the same DFT with BaAg₅ ending in BaAg₂, Ag₃ at 2.3 Å, which ranks 0.15 J/m² behind: contact potential −1.61 eV and work of separation 1.41 J/m²"], "bonding": "shortest distance across 2.58 Å (Ag–Zn, the film's atom first); contacts within 1.17 times their covalent radii and 0.7 Å of both atoms' shortest: Ag–Zn 29.0 per nm² at 2.58–3.09 Å, Ba–Zn 0.9 per nm² at 3.70 Å", "structure": {"cell_A": [[-1.314, -11.379, 0.0], [9.197, -6.827, 0.0], [0.0, 0.0, 38.4]], "symbols": "Zn Zn Zn Zn Zn Zn Zn Zn Zn Zn Zn Zn Zn Zn Zn Zn Zn Zn Zn Zn Zn Zn Zn Zn Zn Zn Zn Zn Zn Zn Zn Zn Zn Zn Zn Zn Zn Zn Zn Zn Zn Zn Zn Zn Zn Zn Zn Zn Zn Zn Zn Zn Zn Zn Zn Zn Zn Zn Zn Zn Zn Zn Zn Zn Zn Zn Zn Zn Zn Zn Zn Zn Zn Zn Zn Zn Zn Zn Zn Zn Zn Zn Zn Zn Zn Zn Zn Zn Zn Zn Zn Zn Zn Zn Zn Ba Ag Ag Ag Ag Ag Ba Ag Ag Ag Ag Ag Ba Ag Ag Ag Ag Ag Ba Ag Ag Ag Ag Ag Ba Ag Ag Ag Ag Ag Ba Ag Ag Ag Ag Ag Ba Ag Ag Ag Ag Ag Ba Ag Ag Ag Ag Ag Ba Ag Ag Ag Ag Ag Ba Ag Ag Ag Ag Ag Ba Ag Ag Ag Ag Ag Ba Ag Ag Ag Ag Ag", "substrate_atoms": 95, "positions_from_the_learned_potential_A": [[3.93, -12.9, 7.52], [2.62, -12.14, 9.89], [3.94, -12.9, 12.19], [2.66, -12.11, 14.4], [3.97, -12.95, 16.57], [2.62, -10.62, 7.52], [1.31, -9.86, 9.89], [2.63, -10.62, 12.19], [1.33, -9.92, 14.52], [2.59, -10.6, 17.14], [1.31, -8.34, 7.52], [-0.0, -7.59, 9.89], [1.31, -8.34, 12.19], [0.01, -7.59, 14.38], [1.28, -8.39, 16.61], [7.88, -15.17, 7.52], [6.56, -14.41, 9.89], [7.88, -15.17, 12.19], [6.53, -14.38, 14.48], [7.84, -15.11, 16.57], [6.56, -12.9, 7.52], [5.25, -12.14, 9.89], [6.57, -12.9, 12.19], [5.29, -12.12, 14.46], [6.55, -12.95, 17.17], [5.25, -10.62, 7.52], [3.94, -9.86, 9.89], [5.26, -10.62, 12.19], [3.93, -9.85, 14.51], [5.2, -10.59, 16.74], [3.93, -8.34, 7.52], [2.62, -7.59, 9.89], [3.94, -8.34, 12.19], [2.63, -7.57, 14.47], [3.96, -8.26, 16.71], [2.62, -6.07, 7.52], [1.31, -5.31, 9.89], [2.63, -6.07, 12.19], [1.36, -5.29, 14.48], [2.64, -6.02, 17.07], [1.31, -3.79, 7.52], [-0.0, -3.04, 9.89], [1.31, -3.79, 12.19], [-0.0, -3.06, 14.5], [1.36, -3.81, 17.02], [-0.01, -6.07, 7.52], [7.88, -12.14, 9.89], [-0.0, -6.07, 12.19], [7.87, -12.14, 14.46], [0.08, -6.07, 16.56], [7.88, -10.62, 7.52], [6.56, -9.86, 9.89], [7.88, -10.62, 12.19], [6.56, -9.83, 14.52], [7.83, -10.67, 16.72], [6.56, -8.34, 7.52], [5.25, -7.59, 9.89], [6.57, -8.34, 12.19], [5.29, -7.61, 14.48], [6.61, -8.33, 17.85], [5.25, -6.07, 7.52], [3.94, -5.31, 9.89], [5.26, -6.07, 12.19], [3.95, -5.35, 14.46], [5.35, -6.05, 16.69], [3.93, -3.79, 7.52], [2.62, -3.04, 9.89], [3.94, -3.79, 12.19], [2.61, -3.03, 14.41], [3.88, -3.8, 16.58], [1.31, -12.9, 7.52], [-0.0, -12.14, 9.89], [1.31, -12.9, 12.19], [-0.03, -12.13, 14.43], [1.33, -12.81, 16.53], [-0.01, -10.62, 7.52], [7.88, -16.69, 9.89], [-0.0, -10.62, 12.19], [7.9, -16.7, 14.44], [0.04, -10.61, 16.98], [-0.01, -1.52, 7.52], [7.88, -7.59, 9.89], [-0.0, -1.52, 12.19], [7.85, -7.62, 14.48], [-0.02, -1.59, 16.7], [7.88, -6.07, 7.52], [6.56, -5.31, 9.89], [7.88, -6.07, 12.19], [6.6, -5.31, 14.48], [7.96, -6.13, 16.69], [5.25, -15.17, 7.52], [3.94, -14.41, 9.89], [5.26, -15.17, 12.19], [3.96, -14.45, 14.42], [5.28, -15.14, 16.95], [6.03, -13.98, 30.88], [5.38, -5.24, 30.53], [2.74, -13.6, 30.54], [7.02, -5.44, 28.24], [3.74, -12.28, 28.25], [4.72, -3.74, 28.24], [6.03, -13.98, 25.94], [5.38, -5.26, 25.94], [2.75, -13.6, 25.94], [7.02, -5.43, 23.64], [3.73, -12.29, 23.63], [4.72, -3.74, 23.63], [6.05, -13.98, 21.15], [5.37, -5.23, 21.33], [2.75, -13.62, 21.32], [6.98, -5.48, 19.03], [3.72, -12.25, 19.03], [4.77, -3.72, 19.0], [6.69, -8.29, 30.88], [4.72, -10.93, 30.53], [3.4, -7.91, 30.54], [6.36, -11.13, 28.24], [4.4, -6.59, 28.25], [4.06, -9.43, 28.24], [6.69, -8.29, 25.94], [4.72, -10.95, 25.94], [3.41, -7.91, 25.94], [6.36, -11.15, 23.64], [4.37, -6.58, 23.64], [4.04, -9.44, 23.65], [6.69, -8.28, 21.38], [4.72, -10.95, 21.36], [3.39, -7.93, 21.35], [6.39, -11.04, 19.07], [4.43, -6.65, 19.05], [4.11, -9.44, 19.05], [1.43, -10.56, 30.88], [0.78, -1.83, 30.53], [7.34, -17.02, 30.54], [2.42, -2.03, 28.24], [-0.86, -8.87, 28.25], [0.12, -0.33, 28.24], [1.44, -10.57, 25.94], [0.78, -1.84, 25.94], [7.35, -17.02, 25.94], [2.42, -2.03, 23.63], [-0.86, -8.86, 23.63], [0.14, -0.32, 23.63], [1.43, -10.59, 21.14], [0.78, -1.85, 21.33], [7.35, -17.0, 21.33], [2.4, -2.1, 19.01], [-0.81, -8.91, 19.0], [0.01, -0.35, 19.03], [2.09, -4.87, 30.88], [0.12, -7.52, 30.53], [8.0, -11.33, 30.54], [1.77, -7.72, 28.24], [-0.2, -3.18, 28.25], [-0.54, -6.02, 28.24], [2.09, -4.88, 25.94], [0.12, -7.53, 25.94], [8.01, -11.33, 25.94], [1.75, -7.73, 23.64], [-0.19, -3.18, 23.64], [-0.53, -6.02, 23.63], [2.09, -4.88, 21.13], [0.12, -7.55, 21.32], [8.02, -11.31, 21.35], [1.78, -7.68, 19.04], [-0.25, -3.12, 19.03], [-0.6, -6.03, 19.04]], "relaxed_positions_A": [[3.93, -12.9, 7.52], [2.62, -12.14, 9.89], [3.94, -12.9, 12.19], [2.65, -12.11, 14.42], [3.96, -12.94, 16.61], [2.62, -10.62, 7.52], [1.31, -9.86, 9.89], [2.63, -10.62, 12.19], [1.33, -9.89, 14.49], [2.61, -10.62, 17.02], [1.31, -8.34, 7.52], [-0.0, -7.59, 9.89], [1.31, -8.34, 12.19], [0.0, -7.58, 14.4], [1.29, -8.39, 16.64], [7.88, -15.17, 7.52], [6.56, -14.41, 9.89], [7.88, -15.17, 12.19], [6.54, -14.39, 14.48], [7.85, -15.14, 16.61], [6.56, -12.9, 7.52], [5.25, -12.14, 9.89], [6.57, -12.9, 12.19], [5.28, -12.12, 14.46], [6.56, -12.92, 17.0], [5.25, -10.62, 7.52], [3.94, -9.86, 9.89], [5.26, -10.62, 12.19], [3.95, -9.85, 14.49], [5.22, -10.58, 16.74], [3.93, -8.34, 7.52], [2.62, -7.59, 9.89], [3.94, -8.34, 12.19], [2.64, -7.58, 14.47], [3.96, -8.28, 16.72], [2.62, -6.07, 7.52], [1.31, -5.31, 9.89], [2.63, -6.07, 12.19], [1.35, -5.28, 14.47], [2.63, -6.05, 16.97], [1.31, -3.79, 7.52], [-0.0, -3.04, 9.89], [1.31, -3.79, 12.19], [-0.01, -3.04, 14.49], [1.34, -3.81, 16.97], [-0.01, -6.07, 7.52], [7.88, -12.14, 9.89], [0.0, -6.07, 12.19], [7.87, -12.13, 14.46], [0.06, -6.07, 16.59], [7.88, -10.62, 7.52], [6.56, -9.86, 9.89], [7.88, -10.62, 12.19], [6.57, -9.83, 14.5], [7.84, -10.64, 16.74], [6.56, -8.34, 7.52], [5.25, -7.59, 9.89], [6.57, -8.34, 12.19], [5.28, -7.59, 14.48], [6.58, -8.34, 17.7], [5.25, -6.07, 7.52], [3.94, -5.31, 9.89], [5.26, -6.07, 12.19], [3.95, -5.33, 14.45], [5.33, -6.05, 16.7], [3.93, -3.79, 7.52], [2.62, -3.04, 9.89], [3.94, -3.79, 12.19], [2.61, -3.02, 14.43], [3.88, -3.8, 16.62], [1.31, -12.9, 7.52], [-0.0, -12.14, 9.89], [1.31, -12.9, 12.19], [-0.02, -12.12, 14.44], [1.33, -12.83, 16.59], [-0.01, -10.62, 7.52], [7.88, -16.69, 9.89], [0.0, -10.62, 12.19], [7.9, -16.7, 14.45], [0.02, -10.61, 16.9], [-0.01, -1.52, 7.52], [7.88, -7.59, 9.89], [0.0, -1.52, 12.19], [7.86, -7.6, 14.48], [-0.02, -1.58, 16.72], [7.88, -6.07, 7.52], [6.56, -5.31, 9.89], [7.88, -6.07, 12.19], [6.58, -5.31, 14.48], [7.93, -6.13, 16.7], [5.25, -15.17, 7.52], [3.94, -14.41, 9.89], [5.26, -15.17, 12.19], [3.95, -14.43, 14.43], [5.27, -15.16, 16.91], [6.02, -13.98, 30.94], [5.37, -5.25, 30.59], [2.73, -13.61, 30.6], [7.01, -5.45, 28.3], [3.73, -12.28, 28.3], [4.71, -3.74, 28.3], [6.02, -13.98, 26.0], [5.37, -5.26, 26.0], [2.74, -13.61, 26.0], [7.01, -5.44, 23.68], [3.72, -12.28, 23.68], [4.71, -3.74, 23.7], [6.03, -13.98, 21.18], [5.35, -5.22, 21.39], [2.75, -13.64, 21.39], [6.99, -5.5, 19.08], [3.68, -12.24, 19.09], [4.78, -3.72, 19.06], [6.68, -8.29, 30.94], [4.71, -10.94, 30.59], [3.39, -7.92, 30.6], [6.36, -11.13, 28.3], [4.39, -6.59, 28.3], [4.05, -9.43, 28.3], [6.68, -8.3, 26.0], [4.71, -10.95, 26.0], [3.4, -7.92, 26.0], [6.35, -11.15, 23.69], [4.37, -6.58, 23.68], [4.04, -9.44, 23.7], [6.67, -8.29, 21.4], [4.7, -10.93, 21.4], [3.39, -7.94, 21.4], [6.36, -11.09, 19.09], [4.41, -6.63, 19.09], [4.09, -9.43, 19.08], [1.42, -10.57, 30.94], [0.77, -1.83, 30.59], [7.33, -17.02, 30.6], [2.41, -2.03, 28.3], [-0.87, -8.87, 28.3], [0.11, -0.33, 28.3], [1.43, -10.57, 26.0], [0.77, -1.85, 26.0], [7.34, -17.02, 26.0], [2.41, -2.04, 23.68], [-0.87, -8.86, 23.68], [0.13, -0.32, 23.7], [1.43, -10.59, 21.17], [0.76, -1.83, 21.39], [7.36, -17.03, 21.39], [2.39, -2.11, 19.08], [-0.81, -8.91, 19.07], [0.06, -0.34, 19.07], [2.08, -4.88, 30.94], [0.11, -7.52, 30.59], [7.99, -11.33, 30.6], [1.76, -7.72, 28.3], [-0.21, -3.18, 28.3], [-0.54, -6.02, 28.3], [2.08, -4.88, 26.0], [0.11, -7.54, 26.0], [8.0, -11.33, 26.0], [1.75, -7.73, 23.68], [-0.21, -3.18, 23.69], [-0.54, -6.02, 23.69], [2.08, -4.88, 21.16], [0.1, -7.52, 21.39], [8.01, -11.35, 21.4], [1.77, -7.67, 19.09], [-0.27, -3.13, 19.08], [-0.62, -6.04, 19.08]], "largest_force_eV_per_A": 0.012}, "notes_on_the_results": {"known_limit": "Where a line on other endings gives only their values, their warnings weren't printed. Such an ending may have a field, charge in its bands, next to no gap or rearranged atoms, as about half of those in a test of junctions did. "}, "run_times": ["structure search with the learned potential PET-MAD and D3 (167 atoms): 257 s on 16 vCPUs (AMD EPYC).", "r²SCAN+rVV10 relaxation of a slab in our DFT code, 5 runs (72 to 167 atoms): 59 to 478 s each on 16 vCPUs (AMD EPYC, Intel Xeon).", "r²SCAN+rVV10 single point of a slab in our DFT code, 2 runs (167 atoms): 380 to 392 s each on 60 vCPUs (AMD EPYC).", "r²SCAN+rVV10 single point of a slab in our DFT code, 3 runs (72 to 95 atoms): 151 to 289 s each on 16 vCPUs (Intel Xeon)."]}